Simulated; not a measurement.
{"formula": "Zr5Ga2Bi", "space_group": "I4/mcm", "property": "optical response and colour of a metal", "method": {"name": "r²SCAN", "program": "dft", "known_error": "In our tests on 21 metals, its reflectance near 633 nm missed the measured one by 4 percentage points in the median, but by 19 to 28 in copper, TiN and AuAl₂, and in an earlier test by 38 in VN."}, "notes": ["The spectrum is that of independent particles, without local fields or spin–orbit coupling. The free electrons' damping isn't calculated, but taken as 0.1 eV. The transitions between bands are smeared by 0.1 eV, and their lifetimes, which would smooth peaks and dips, are left out.", "A reflectance is a flat surface's at normal incidence, and the colour is that of its mirror reflection in daylight. They and ε are means over polarisations. The film is free-standing and has that mean ε, and the sunlight is AM1.5G. The sphere is far smaller than the wavelength, and a value for a range is a mean over photon energy.", "The lowest plasmon is taken as the first energy at which ε₁ rises through zero with an ε₂ under 2, or under 5 if that zero is sharp. The strongest peak of energy loss can lie far higher. Over 8 eV ε₁ often grazes zero, so the plasmon can be many eV wide, and another zero could have counted. Its energy hasn't been tested against measurement."], "structure": {"cell": {"a": 7.315, "c": 12.722}, "sites": [["Zr", "4c", 0, 0, 0], ["Zr", "16l", 0.159, 0.659, 0.1466], ["Ga", "8h", 0.3637, 0.8637, 0], ["Bi", "4a", 0, 0, 0.25]], "relaxed_in": "r²SCAN", "starting_structure": "a calculated one from the Alexandria database"}, "values": {"unscreened_plasma_energy_of_free_electrons_eV": 2.52, "least_unscreened_plasma_energy_over_polarisations_eV": 2.24, "polarisation_of_plasmon_and_onset": "across c", "lowest_plasmon_eV": 16.36, "interband_onset_eV": null, "reflectance_percent": {"450 nm": 42, "550 nm": 42, "633 nm": 45, "650 nm": 46}, "permittivity_at_633_nm": {"ε1": 2.9, "ε2": 15}, "interband_ε2": {"0.5 eV": 70, "0.75 eV": 42, "1 eV": 24, "1.25 eV": 19, "1.5 eV": 17, "2 eV": 14, "3 eV": 13, "5 eV": 9.5}, "colour_CIELAB": {"L*": 71, "a*": 2, "b*": 1, "C*": 2}, "sunlight_absorbed_by_an_opaque_piece_percent": 49, "daylight_through_a_10_nm_film_percent": 32, "width_of_hyperbolic_range_eV": 0.0, "absorption_of_a_small_sphere_in_water_um2_per_um3": {"400 to 700 nm": 15, "700 to 1350 nm": 7.2}, "mean_interband_ε2_from_800_to_2500_nm": 31}, "ground_state": {"method": "r²SCAN", "program": "dft", "energy_above_hull_meV_per_atom": 24, "magnetic_order": "none"}, "notes_on_the_results": {"notes": ["The free electrons' plasma energy is 2.52 eV (2.6 across c and 2.2 along c). The plasmon is given for light polarised across c, where the crystal conducts best. That polarisation's ε₁ first rises through zero at 1.67 eV, but with an ε₂ of 15 that is too damped to count as a plasmon. The lowest zero that is sharp, or has little loss, is the plasmon at 16.36 eV.", "For light polarised across c, the ε₂ of the transitions between bands is already over 1 at 0.3 eV, the lowest energy that is looked at, so no onset is given. A clear window, in which it stays under 1 just above the plasmon, is looked for only where the plasmon lies under 5 eV.", "At 633 nm, depending on the polarisation, it reflects 44% across c and 49% along c, a contrast of 5 points.", "The absorption of a small sphere of it in water has no strong, clear peak between 0.5 and 5 eV, but rises to 51 μm² per μm³ by 5 eV. The sphere's plasmon needs ε₁ near −3.5 and a small ε₂.", "From 5.17 eV to 5.99 eV, ε₁ is negative for one polarisation and positive for another, and that is the widest of several such stretches. But to count as hyperbolic it has to be larger in size than ε₂ in both, and no such range is 0.05 eV wide. Within that stretch it comes nearest at 5.36 eV, where ε is 1.1 + 8.7i across c and −1.4 + 8.4i along c."]}, "run_times": {"this_property": ["r²SCAN single point with independent-particle optics (16 atoms, 200 k-points, 100-point k-mesh for the optics, 250 bands, k·p interpolation between the k-points): 1.9 min on 4 vCPUs (AMD EPYC)."]}}